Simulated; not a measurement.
{"formula": "Sr5In6", "space_group": "P-6m2", "property": "electric field gradients and quadrupole couplings", "method": {"name": "r²SCAN", "program": "dft", "known_error": "In our tests on 74 crystals, 83 quadrupole couplings of various elements lay typically 10% from the measured ones, and within 25% four times in five, though small ones can be far off."}, "notes": ["The gradients are for atoms at rest. Vzz is the tensor's principal value of largest size. A coupling is the size of eQVzz/h, for the isotope's tabulated quadrupole moment Q (Stone, IAEA, INDC(NDS)-0833, 2021). A site's number counts its element's sites in the structure's order.", "Spin–orbit coupling is left out, which can move the gradients at and beside In. In our tests it moved some heavy elements' by next to nothing, and Bi's in Bi₂Se₃ by over half."], "caution": "Some of these results are doubtful; see the notes after them.", "values": {"sites": {"Sr1": {"Vzz_1e21_V_per_m2": -3.48, "asymmetry": 0.0, "isotope": "87Sr", "quadrupole_coupling_size_MHz": 25.7, "highest_NQR_line_MHz": 4.28}, "Sr2": {"Vzz_1e21_V_per_m2": -0.34, "asymmetry": 0.0, "isotope": "87Sr", "quadrupole_coupling_size_MHz": 2.54, "highest_NQR_line_MHz": 0.423}, "Sr3": {"Vzz_1e21_V_per_m2": 0.51, "asymmetry": 0.0, "isotope": "87Sr", "quadrupole_coupling_size_MHz": 3.74, "highest_NQR_line_MHz": 0.623}, "In1": {"Vzz_1e21_V_per_m2": 7.13, "asymmetry": 0.0, "Vzz_axis": "along c (towards a neighbouring Sr)", "isotope": "115In", "quadrupole_coupling_size_MHz": 133, "highest_NQR_line_MHz": 22.2}, "In2": {"Vzz_1e21_V_per_m2": -0.75, "asymmetry": 0.0, "Vzz_axis": "along c (towards a neighbouring Sr)", "isotope": "115In", "quadrupole_coupling_size_MHz": 14.0, "highest_NQR_line_MHz": 2.33}, "In3": {"Vzz_1e21_V_per_m2": 5.52, "asymmetry": 0.14, "Vzz_axis": "at right angles to c", "isotope": "115In", "quadrupole_coupling_size_MHz": 103, "highest_NQR_line_MHz": 17.1}}}, "structure": {"cell": {"a": 6.102, "c": 11.323}, "sites": [["Sr", "1a", 0, 0, 0], ["Sr", "2h", "1/3", "2/3", 0.3251], ["Sr", "2i", "2/3", "1/3", 0.1858], ["In", "1c", "1/3", "2/3", 0], ["In", "2g", 0, 0, 0.2861], ["In", "3k", 0.8281, 0.1719, 0.5]], "relaxed_in": "r²SCAN", "starting_structure": "a calculated one from the Alexandria database"}, "ground_state": {"method": "r²SCAN", "program": "dft", "energy_above_hull_meV_per_atom": 79, "magnetic_order": "none"}, "notes_on_the_results": {"notes": ["At In2, a coarser mesh of k-points changes the gradient by 5%.", "At In3, a coarser mesh of k-points changes the gradient by 6%.", "By Löwdin's projections, In1's p orbital along the axis of Vzz holds 0.71 electrons, and the two across it 0.85 each on average; In2's p orbital along the axis of Vzz holds 0.73 electrons, and the two across it 0.78 each on average; In3's p orbital along the axis of Vzz holds 0.61 electrons, and the two across it 0.77 each on average. These counts move charge from anions to cations, so they compare only between sites with like neighbours, and to about 0.03 electron. In our tests an imbalance of under 0.2 electron followed the gradient poorly.", "At Sr1, Sr2 and Sr3, a coarser mesh of k-points may change the gradient by up to a quarter, or by 0.04 × 10²¹ V/m² where it is small."]}, "run_times": {"this_property": ["r²SCAN single point with electric field gradients (11 atoms, 726 k-points): 16 s on 16 vCPUs (AMD EPYC).", "r²SCAN single point with electric field gradients (11 atoms, 320 k-points): 25 s on 4 vCPUs (AMD EPYC).", "r²SCAN single point (11 atoms, 320 k-points): 33 s on 4 vCPUs (AMD EPYC).", "Together these used 8.1 vCPU-minutes."]}}